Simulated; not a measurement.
{"formula": "Na5Hf2F13", "space_group": "C2/m", "property": "Seebeck coefficient against doping and temperature", "of": {"carriers": "electrons"}, "method": {"name": "Boltzmann equation at a constant relaxation time, on HSE06's bands with spin–orbit coupling, as our own script fitted them to its levels and r²SCAN's", "program": "The DFT code and BoltzTraP2 26.3.1", "known_error": "In our only tests with gaps over 1 eV in r²SCAN, on three oxides and TiCoSb, whose gaps reach 2.2 eV, it fell short of all 14 measured coefficients, typically by a third. Our checks add no k-points between the lines that a note describes, so a value can occasionally be off by several times what they show, above all where many bands cross near an edge, as in a supercell."}, "notes": ["Each mass is that of one parabolic band with as many electrons and the same conductivity or Seebeck coefficient.", "The values without an axis are for grains of all orientations side by side. In so low a symmetry the axes are the conductivity's principal ones, which are found anew at each doping and temperature.", "While one sign of carrier conducts, the coefficient depends on how the relaxation time changes with energy, and not on its length. The second set of values has scattering in proportion to the density of states, which in doped crystals missed measurements by more, nearly always falling short, and sometimes had the wrong sign.", "Doping only moves the Fermi level in the static crystal's bands, which is crude at 10²¹ per cm³. Phonon drag and polarons are left out, and whether the crystal can be so doped or so heated isn't calculated.", "The remaining notes are on the crystal's structure and ground state.", "The gap of a halide in r²SCAN is typically 25 to 35% too narrow, by our tests."], "structure": {"cell": {"a": 11.526, "b": 5.476, "c": 8.376, "beta": 97.25}, "sites": [["Na", "2a", 0, 0, 0], ["Na", "4i", 0.164, 0, 0.4278], ["Na", "4i", 0.2777, 0, 0.8456], ["Hf", "4i", 0.4268, 0, 0.2558], ["F", "2d", 0, 0.5, 0.5], ["F", "8j", 0.0619, 0.2618, 0.2498], ["F", "8j", 0.1337, 0.2741, 0.9303], ["F", "8j", 0.1814, 0.2624, 0.6429]], "relaxed_in": "r²SCAN", "starting_structure": "a measured one from the Crystallography Open Database"}, "values": {"net_doping_per_cm3": [1e+18, 1e+19, 1e+20, 1e+21], "seebeck_coefficient_microvolt_per_K": {"300 K": [-432, -237, -97, -38], "600 K": [-525, -329, -148, -55], "900 K": [-590, -393, -206, -83]}, "seebeck_coefficient_with_scattering_by_density_of_states_microvolt_per_K": {"300 K": [-391, -198, null, 124], "600 K": [-481, -285, -112, 85], "900 K": [-537, -339, -150, 32]}, "seebeck_coefficient_by_axis_microvolt_per_K": {"best conducting": {"300 K": [-434, -240, -97, -50], "600 K": [-525, -328, null, -77], "900 K": [-610, -414, -230, -105]}, "second": {"300 K": [-430, -235, -95, -28], "600 K": [-532, -336, null, -41], "900 K": [-584, -387, -198, -72]}, "third": {"300 K": [-432, -237, -99, -15], "600 K": [-519, -322, -133, -18], "900 K": [-571, -373, -182, -50]}}, "conductivity_over_relaxation_time_1e18_per_ohm_m_s": {"300 K": [0.046, 0.46, 4.5, 16], "600 K": [0.044, 0.44, 4.3, 16], "900 K": [0.034, 0.34, 3.1, 14]}, "conductivity_over_relaxation_time_by_axis_1e18_per_ohm_m_s": {"best conducting": {"300 K": [0.047, 0.48, 4.8, 27], "600 K": [0.046, 0.46, 4.5, 25], "900 K": [0.037, 0.37, 3.5, 20]}, "second": {"300 K": [0.047, 0.47, 4.5, 14], "600 K": [0.046, 0.45, 4.5, 15], "900 K": [0.035, 0.35, 3.1, 13]}, "third": {"300 K": [0.043, 0.43, 4.2, 7.8], "600 K": [0.041, 0.41, 3.8, 9.4], "900 K": [0.03, 0.29, 2.6, 8.9]}}, "fermi_level_above_the_conduction_band_bottom_eV": {"300 K": [-0.06, 0.0, 0.12, 0.37], "600 K": [-0.18, -0.06, 0.1, 0.33], "900 K": [-0.34, -0.16, 0.03, 0.28]}, "conductivity_mass_in_electron_masses": {"300 K": [0.61, 0.61, 0.63, 1.8], "600 K": [0.64, 0.64, 0.66, 1.7], "900 K": [0.83, 0.83, 0.92, 2.0]}, "seebeck_mass_in_electron_masses": {"300 K": [0.62, 0.61, 0.75, 1.3], "600 K": [0.64, 0.64, 0.64, 0.93], "900 K": [0.7, 0.71, 0.72, 0.97]}, "highest_power_factor_over_relaxation_time_1e10_W_per_m_K2_s": {"300 K": 4.3, "600 K": 9.3, "900 K": 14}, "doping_at_that_power_factor_per_cm3": {"300 K": 1e+20, "600 K": 9e+19, "900 K": 2e+20}, "seebeck_coefficient_at_that_power_factor_microvolt_per_K": {"300 K": -91, "600 K": -153, "900 K": -167}, "with_a_coefficient_of_at_least_100_microvolt_per_K": {"highest_power_factor_over_relaxation_time_1e10_W_per_m_K2_s": {"300 K": 4.2}, "doping_at_that_power_factor_per_cm3": {"300 K": 9e+19}, "seebeck_coefficient_at_that_power_factor_microvolt_per_K": {"300 K": -100}}, "gap_of_these_bands_eV": 9.02}, "ground_state": {"method": "r²SCAN", "program": "dft", "energy_above_hull_meV_per_atom": 0, "magnetic_order": "none"}, "notes_on_the_results": {"notes": ["The bands are r²SCAN's, corrected by a fit to HSE06's own levels at 50 k-points. Near the edges the fit misses a point that is left out of it by about 9 meV, on average.", "The bands have a gap of 9.02 eV, against a gap of 7.59 eV in r²SCAN with spin–orbit coupling.", "Within 0.3 eV of their bottom, the conduction bands have minima at Γ (one valley).", "The sums count the calculated bands' states within 1.2 eV of the band edges, with BoltzTraP2's limit on the Fermi function's argument (fd._FD_XMAX) set to 60. For the second set, our script finds the mean squared velocity at each energy in bins of 0.005 meV, on up to eight randomly shifted k-meshes.", "BoltzTraP2 interpolated the bands from 521 k-points that symmetry leaves distinct, and misses further points near the edges by about 1 meV. The crystal's lattice planes lie up to 8.3 Å apart, so each k-point near a band edge was put on a line of 12 across the zone, at right angles to those planes. As a check, the sums were repeated with lines of half as many, and with a Fourier series that is smoother from one line to the next, each time with other random shifts. That changes the given tables of Seebeck coefficients and conductivities by 5% or less, with a coefficient's size taken as at least 86 μV/K and at most 500. Any that it changes by over 5%, or doesn't give, is null, as is an axis's coefficient wherever its conductivity is. So is any mass or power factor that rests on one, or itself changes by over 10%, or whose best doping isn't settled.", "The highest power factor is sought among the dopings of 10¹⁷ to 10²¹ per cm³ that give the coefficient the carriers' own sign, and leave the Fermi level within 0.5 eV of the gap. At 300 K its coefficient is under 100 μV/K in size, so the carriers' own conduction of heat would leave a poor thermoelectric."]}, "run_times": {"this_property": ["r²SCAN+SOC single point with band energies, 6 runs (20 atoms, 36 k-points): from 14 s (bands at 8 k-points) to 47 s (bands at 52 k-points) on 16 vCPUs (AMD EPYC), summing to 2.7 min.", "Gaussian-process model of a hybrid's correction to the bands, 4 runs: 1 to 3 s each on 4 vCPUs (AMD EPYC), summing to 7 s.", "HSE06+SOC single point with band energies, 6 runs (20 atoms, 18 k-points, light settings): from 58 s (bands at 6 k-points) to 75 s (bands at 9 k-points) on 32 vCPUs, summing to 6.6 min.", "r²SCAN+SOC single point with band energies, 5 runs (20 atoms, 36 k-points): from 29 s (bands at 69 k-points) to 80 s (bands at 70 k-points) on 16 vCPUs (Intel Xeon), summing to 5.2 min.", "BoltzTraP2, band interpolation and Boltzmann transport, 3 runs (20 atoms, 24 bands): from 62 s to 75 s (both of those: 521 irreducible k-points) on 4 vCPUs (AMD EPYC), summing to 3.4 min.", "BoltzTraP2, band interpolation and search for valleys (20 atoms, 24 bands, 180 irreducible k-points): 6 s on 4 vCPUs (AMD EPYC).", "Together these used 5.8 vCPU-hours."]}}